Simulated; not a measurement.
{"formula": "CaLuO(BO3)", "space_group": "Pnma", "property": "relaxed structure and formation energy", "method": {"name": "r²SCAN", "program": "dft", "known_error": "On oxides and halides in our tests, it missed measured formation enthalpies by 0.07 eV per atom and volumes by 1% on average. Its competing phases and elements may have used any of our builds. Put on one zero, their energies agreed within 0.13 meV per atom in nine of ten, but about one magnetic run in fifty ended in another state."}, "notes": ["A learned potential took the relaxation's first steps, and DFT finished it. No distortion of lower symmetry was looked for, except any that an order of spins or orbitals brings, so the crystal may be unstable against one.", "The hull is built from a list of measured and predicted phases of these elements, in the same method. Most of those were relaxed by a learned potential and then loosely by DFT, which in a few left the potential's cell as it was.", "A label such as O1 counts that element's sites, in the structure's order.", "Our list of phases has no other structure of this formula, so none was compared.", "The gap in r²SCAN is typically 20 to 30% too narrow, by our tests."], "structure": {"cell": {"a": 10.396, "b": 3.51, "c": 9.467}, "sites": [["Ca", "4c", 0.0851, 0.25, 0.1636], ["Lu", "4c", 0.1093, 0.25, 0.5872], ["B", "4c", 0.2016, 0.25, 0.8676], ["O", "4c", 0.0082, 0.25, 0.3839], ["O", "4c", 0.0684, 0.25, 0.8573], ["O", "4c", 0.2587, 0.25, 0.9987], ["O", "4c", 0.2728, 0.25, 0.7442]], "relaxed_in": "r²SCAN", "before_relaxation": {"source": "a guess, made by putting other elements into another crystal's structure, and relaxing or resizing it with learned potentials", "space_group": "Pnma", "cell": {"a": 10.367, "b": 3.507, "c": 9.479}, "sites": [["Ca", "4c", 0.0857, 0.25, 0.1646], ["Lu", "4c", 0.1103, 0.25, 0.5856], ["B", "4c", 0.2007, 0.25, 0.8665], ["O", "4c", 0.0071, 0.25, 0.3841], ["O", "4c", 0.0676, 0.25, 0.8553], ["O", "4c", 0.2577, 0.25, 0.9975], ["O", "4c", 0.2728, 0.25, 0.7438]]}}, "values": {"formation_energy_eV_per_atom": -3.372, "energy_above_hull_meV_per_atom": 0, "cohesive_energy_eV_per_atom": 6.8, "band_gap_eV": 4.85, "gap_is_direct": true, "least_direct_gap_eV": 4.85, "density_g_per_cm3": 5.57, "volume_Å3_per_atom": 12.34, "magnetic_order": "none", "dimensions_of_bonding": 3, "is_polar": false, "nearest_neighbours_Å": {"B–O": 1.38, "Lu–O": 2.16, "Ca–O": 2.23}, "neighbours": {"Ca": "7 O (6 at 2.23 to 2.42 and 1 at 2.90 Å)", "Lu": "7 O at 2.16 to 2.59 Å", "B": "3 O (2 at 1.38 and 1 at 1.39 Å)", "O1": "3 Lu (2 at 2.16 and 1 at 2.19 Å) and 1 Ca at 2.23 Å", "O2": "1 B at 1.39 Å, 3 Ca (2 at 2.38 and 1 at 2.90 Å) and 1 Lu at 2.59 Å", "O3": "1 B at 1.38 Å, 2 Lu at 2.38 Å and 1 Ca at 2.39 Å", "O4": "1 B at 1.38 Å, 1 Lu at 2.26 Å and 2 Ca at 2.42 Å"}, "shortest_distances_of_other_pairs_Å": {"Lu–B": 2.82, "Ca–B": 3.05, "Lu–Lu": 3.31, "Ca–Ca": 3.51, "Ca–Lu": 3.57}, "lowest_mixture_of_other_formulas": [{"formula": "Ca3(BO3)2", "space_group": "R-3c", "share_of_atoms": 0.524, "formation_energy_eV_per_atom": -3.146, "structure_is_from": "the Materials Project"}, {"formula": "Lu2O3", "space_group": "Ia-3", "share_of_atoms": 0.238, "formation_energy_eV_per_atom": -3.86, "structure_is_from": "the Materials Project"}, {"formula": "LuBO3", "space_group": "C2/c", "share_of_atoms": 0.238, "formation_energy_eV_per_atom": -3.334, "structure_is_by_analogy": true}], "energy_above_that_mixture_meV_per_atom": -11}, "notes_on_the_results": {"notes": ["Through its 7 O, Ca shares edges with 4 Ca, 4 Lu and 1 B, and corners with 2 Lu and 4 B. Through its 7 O, Lu shares edges with 4 Ca, 4 Lu and 1 B, and corners with 2 Ca and 2 B. Through its 3 O, B shares edges with 1 Ca and 1 Lu, and corners with 4 Ca and 2 Lu.", "The formation energy is relative to fcc Ca, hcp Lu (ferromagnetic in r²SCAN, unlike the real metal; the moments lower that metal by about 25 meV per Lu atom), α-rhombohedral B and O₂ molecules.", "The relaxed crystal is itself among the listed phases, one built by analogy with a form of CaYBO₄.", "No moments survive from a start with parallel spins.", "The band gap is direct, at Γ."]}, "run_times": {"relaxation_and_ground_state": ["The learned potential PET-MAD, first guess at the structure, which DFT may not use (28 atoms): 9 s on 4 vCPUs (AMD EPYC).", "r²SCAN single point (28 atoms, 32 k-points, spin-polarised): 61 s on 4 vCPUs (Intel Xeon).", "r²SCAN single point (28 atoms, 108 k-points): 16 s on 16 vCPUs (Intel Xeon).", "r²SCAN relaxation (28 atoms, 32 k-points, 5 steps): 14 s on 16 vCPUs (Intel Xeon).", "r²SCAN single point with band energies (28 atoms, 32 k-points, bands at 70 k-points): 13 s on 16 vCPUs (AMD EPYC).", "r²SCAN single point with band energies (28 atoms, 32 k-points, bands at 4 k-points): 41 s on 4 vCPUs (Intel Xeon).", "Together these used 19 vCPU-minutes."]}}